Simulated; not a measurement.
{"material": "amorphous Al₀.₈Zr₀.₂O₁.₆ on Ge₇Sn", "family": "amorphous insulators on silicon, germanium and other cubic channels", "design": {"channel": "Ge7Sn", "host": "Al", "guest": "Zr", "share": 0.2, "nitrogen": 0}, "what": "one periodic stack of amorphous Al₀.₈Zr₀.₂O₁.₆ and Ge₇Sn(001), with two interfaces", "formula": "Al48Sn12Zr12Ge76O112", "method": "A stack is periodic, with two abrupt interfaces on Ge₇Sn(001), and has no native oxide, interlayer, hydrogen or fixed charge. The insulator has just enough extra anions to take the electrons of the faces' cut bonds. The channel is an unstrained, ordered cell of eight atoms, and not a random alloy. The insulator was melted and quenched between the faces by the learned potential PET-MAD, with every mass set to 25 u, under restraints that keep the channel whole, its back bonds free of anions, the anions apart and the film unpolarised. Then r²SCAN relaxed it for up to about eight steps at one k-point, with the channel's inner planes held, and lined up the two sides by the potentials at their atoms. The insulator's edges are medians over 6 cells of the glass alone, which PET-MAD quenched and r²SCAN relaxed. They are from PBE0 with 1/ε∞ of exact exchange, in one snapshot of PET-MAD's zero-point and 300 K vibrations. The channel's edges are HSE06's at r²SCAN's lattice, with the valence edge raised as spin–orbit coupling raises r²SCAN's. The code is our DFT code, but for the channel's lattice and spin–orbit shift and the glass's ε∞, which are VASP's.", "check_against_measurements": {"summary": "This method failed its check, against internal photoemission from one group on 12 channels and photoemission from seven groups on silicon. Between channels, a change in the insulator's conduction edge over the channel's valence edge was 0.68 eV off (root mean square), where 0.5 was allowed and predicting no change gives 0.70. A change of insulator was 0.69 eV off for electrons, against 0.64, and 0.87 for holes, against 0.92. Without silica, both were about twice as far off as predicting no change. Against internal photoemission, the conduction edges of insulators other than silica lay 0.5 eV too low on silicon, on average, and 0.5 eV too high on germanium. Barriers for holes were 0.7 eV too high on average, and Al₂O₃'s and HfO₂'s on silicon 0.9 to 2.3 eV too high. Nine of the alloy channels weren't compared, SiGe among them. The channel's gap, which the barrier for electrons subtracts, is unchecked, as are the density, the permittivity and the bonds.", "properties": {}}, "caveats": ["The potential feels no long-range field, and it sets where the ions near the interface end up, and so the interface's dipole. Melting eight pairs again in r²SCAN moved their mean barriers by up to 0.7 eV, and the standard errors leave that out.", "A stack has a gap if r²SCAN gives it over 0.3 eV at its one k-point. The others are averaged in, and the mean is unsound if they are the majority.", "By our own rule, a cell is partly crystallised if its cations' strongest Bragg peak is over half a perfect crystal's. Glassy ones have 0.15 to 0.4 of it, and some lie between.", "The hybrid's gaps of these glasses can miss those of real films by about 2 eV either way. Silica's is 9.9 eV against a measured 8.9 (Afanas'ev and Stesmans, 2000)."], "caution": "Some of these results are doubtful; see the notes after them.", "against_photoemission": "This very pair wasn't compared. In the check's Al₂O₃ on Ge₇Sn, the insulator's conduction edge over the channel's valence edge is within 0.1 eV of one group's measured value, and the barrier for holes is 0.97 eV above what follows from that group's gap of the insulator. This design may miss by another amount.", "this_stack": {"electron_barrier_ev": 3.51, "hole_barrier_ev": 3.391, "r2scan_gap_at_one_k_point_ev": 0.447}, "mean_of_all_stacks": {"electron_barrier_ev": 3.314, "hole_barrier_ev": 3.587, "percent_with_a_gap": 80.0}, "partly_crystallised": false, "strongest_bragg_peak_of_the_cations": 0.16, "mean_atom_of_the_channel_faces": {"bonds_to_insulator_anions": 2.062, "bonds_to_insulator_cations": 0.062, "bonds_along_the_face": 0.0, "share_with_under_four_bonds": 0.0}, "largest_force_left_ev_angstrom": 0.113, "quench_ps": 13.8, "structure_from_learned_potential": {"lattice_angstrom": [[11.592, 0.0, 0.0], [0.0, 11.592, 0.0], [0.0, 0.0, 32.401]], "sites_fractional": [["Ge", 0.0327, 0.0142, 0.4534], ["Ge", 0.2161, 0.2451, 0.4438], ["Ge", 0.0521, 0.5302, 0.4541], ["Ge", 0.2459, 0.748, 0.4595], ["Ge", 0.5385, 0.0284, 0.4498], ["Ge", 0.7394, 0.247, 0.4498], ["Ge", 0.5009, 0.4727, 0.4463], ["Ge", 0.7629, 0.7987, 0.4699], ["Ge", 0.1235, 0.3913, 0.3997], ["Sn", 0.378, 0.1303, 0.406], ["Ge", 0.1336, 0.8733, 0.4078], ["Sn", 0.3779, 0.6295, 0.4078], ["Ge", 0.6377, 0.3776, 0.4005], ["Sn", 0.8796, 0.1176, 0.4068], ["Ge", 0.6401, 0.8782, 0.4065], ["Sn", 0.8732, 0.6371, 0.4165], ["Ge", 0.0008, 0.2558, 0.3591], ["Ge", 0.25, 0.9955, 0.3598], ["Ge", 0.0025, 0.7542, 0.3624], ["Ge", 0.2543, 0.5037, 0.357], ["Ge", 0.5071, 0.2562, 0.3581], ["Ge", 0.7496, 0.9984, 0.3577], ["Ge", 0.5079, 0.7588, 0.3607], ["Ge", 0.7589, 0.5073, 0.3599], ["Ge", 0.125, 0.125, 0.3145], ["Ge", 0.375, 0.375, 0.3145], ["Ge", 0.125, 0.625, 0.3145], ["Ge", 0.375, 0.875, 0.3145], ["Ge", 0.625, 0.125, 0.3145], ["Ge", 0.875, 0.375, 0.3145], ["Ge", 0.625, 0.625, 0.3145], ["Ge", 0.875, 0.875, 0.3145], ["Ge", 0.0041, 0.9959, 0.2713], ["Ge", 0.2459, 0.2541, 0.2713], ["Ge", 0.0041, 0.4959, 0.2713], ["Ge", 0.2459, 0.7541, 0.2713], ["Ge", 0.5041, 0.9959, 0.2713], ["Ge", 0.7459, 0.2541, 0.2713], ["Ge", 0.5041, 0.4959, 0.2713], ["Ge", 0.7459, 0.7541, 0.2713], ["Ge", 0.125, 0.375, 0.2251], ["Sn", 0.375, 0.125, 0.2251], ["Ge", 0.125, 0.875, 0.2251], ["Sn", 0.375, 0.625, 0.2251], ["Ge", 0.625, 0.375, 0.2251], ["Sn", 0.875, 0.125, 0.2251], ["Ge", 0.625, 0.875, 0.2251], ["Sn", 0.875, 0.625, 0.2251], ["Ge", 0.0041, 0.2541, 0.1789], ["Ge", 0.2459, 0.9959, 0.1789], ["Ge", 0.0041, 0.7541, 0.1789], ["Ge", 0.2459, 0.4959, 0.1789], ["Ge", 0.5041, 0.2541, 0.1789], ["Ge", 0.7459, 0.9959, 0.1789], ["Ge", 0.5041, 0.7541, 0.1789], ["Ge", 0.7459, 0.4959, 0.1789], ["Ge", 0.125, 0.125, 0.1356], ["Ge", 0.375, 0.375, 0.1356], ["Ge", 0.125, 0.625, 0.1356], ["Ge", 0.375, 0.875, 0.1356], ["Ge", 0.625, 0.125, 0.1356], ["Ge", 0.875, 0.375, 0.1356], ["Ge", 0.625, 0.625, 0.1356], ["Ge", 0.875, 0.875, 0.1356], ["Ge", 0.0019, 0.9986, 0.0896], ["Ge", 0.2401, 0.2625, 0.0926], ["Ge", 0.9969, 0.4996, 0.0934], ["Ge", 0.252, 0.7472, 0.0927], ["Ge", 0.4942, 0.0067, 0.0929], ["Ge", 0.7512, 0.2524, 0.0887], ["Ge", 0.5025, 0.4945, 0.0893], ["Ge", 0.7406, 0.7638, 0.0964], ["Ge", 0.121, 0.3859, 0.048], ["Sn", 0.3559, 0.1288, 0.045], ["Ge", 0.1237, 0.8634, 0.049], ["Sn", 0.3802, 0.6288, 0.0406], ["Ge", 0.6193, 0.3704, 0.042], ["Sn", 0.8926, 0.1383, 0.0383], ["Ge", 0.6255, 0.886, 0.0522], ["Sn", 0.8544, 0.6262, 0.0515], ["Ge", 0.0422, 0.2595, 0.9935], ["Ge", 0.2679, 0.9552, 0.0056], ["Ge", 0.0085, 0.7297, 0.006], ["Ge", 0.2104, 0.5286, 0.0012], ["Ge", 0.5069, 0.2295, 0.997], ["Ge", 0.7232, 0.024, 0.0059], ["Ge", 0.5057, 0.7849, 0.0012], ["Ge", 0.7099, 0.5253, 0.0009], ["O", 0.5544, 0.6961, 0.7282], ["O", 0.2164, 0.2795, 0.9029], ["O", 0.4396, 0.3442, 0.466], ["O", 0.9384, 0.6248, 0.8208], ["Zr", 0.4246, 0.8267, 0.7394], ["O", 0.6508, 0.0289, 0.6357], ["O", 0.5944, 0.9426, 0.7302], ["O", 0.6039, 0.3106, 0.8754], ["Zr", 0.6633, 0.7341, 0.6831], ["Al", 0.3854, 0.913, 0.533], ["Al", 0.107, 0.3392, 0.5257], ["O", 0.5624, 0.0748, 0.9104], ["Zr", 0.2446, 0.8535, 0.8934], ["O", 0.2821, 0.1906, 0.7012], ["Al", 0.7502, 0.9582, 0.7421], ["O", 0.2345, 0.2985, 0.4971], ["O", 0.1535, 0.5926, 0.7864], ["Al", 0.5876, 0.1867, 0.5289], ["O", 0.1504, 0.6345, 0.4765], ["Al", 0.3072, 0.5777, 0.7858], ["Al", 0.9398, 0.8089, 0.7006], ["O", 0.5538, 0.5725, 0.796], ["Al", 0.6409, 0.9261, 0.5347], ["Zr", 0.2049, 0.1721, 0.8514], ["O", 0.766, 0.5889, 0.7638], ["Al", 0.8679, 0.834, 0.6118], ["Al", 0.0834, 0.6154, 0.8348], ["O", 0.872, 0.9143, 0.885], ["O", 0.6075, 0.5986, 0.9693], ["O", 0.8425, 0.1776, 0.5959], ["O", 0.7454, 0.3066, 0.7967], ["Al", 0.5127, 0.4598, 0.7633], ["Al", 0.5299, 0.4427, 0.5664], ["O", 0.0633, 0.8627, 0.6751], ["O", 0.1581, 0.0337, 0.888], ["Al", 0.7584, 0.3995, 0.5321], ["Al", 0.8197, 0.3143, 0.6241], ["Al", 0.6164, 0.9455, 0.9228], ["O", 0.4194, 0.0642, 0.6259], ["Al", 0.3768, 0.3166, 0.513], ["O", 0.5427, 0.8033, 0.799], ["O", 0.756, 0.7977, 0.7465], ["Al", 0.8792, 0.6162, 0.9356], ["O", 0.4056, 0.4497, 0.898], ["Al", 0.3021, 0.399, 0.5987], ["Al", 0.1356, 0.9397, 0.5865], ["O", 0.1155, 0.052, 0.7245], ["O", 0.9302, 0.5442, 0.8928], ["Al", 0.3912, 0.1953, 0.663], ["O", 0.8716, 0.9805, 0.6362], ["O", 0.2565, 0.4683, 0.9535], ["O", 0.8152, 0.6856, 0.5901], ["O", 0.0818, 0.0729, 0.6125], ["O", 0.9114, 0.4029, 0.7445], ["O", 0.5338, 0.6624, 0.8803], ["O", 0.7577, 0.0306, 0.7944], ["O", 0.9288, 0.7577, 0.957], ["Al", 0.656, 0.1296, 0.6758], ["O", 0.3639, 0.4704, 0.7518], ["Al", 0.4389, 0.233, 0.805], ["Al", 0.3256, 0.35, 0.9281], ["Zr", 0.0176, 0.3708, 0.8891], ["O", 0.7636, 0.6774, 0.907], ["Al", 0.1177, 0.0519, 0.9411], ["Al", 0.8879, 0.6352, 0.5439], ["O", 0.3331, 0.8486, 0.6904], ["O", 0.8344, 0.5125, 0.9706], ["O", 0.1737, 0.4081, 0.7076], ["Al", 0.9979, 0.1908, 0.5897], ["O", 0.6148, 0.3368, 0.539], ["O", 0.3125, 0.2398, 0.7742], ["Al", 0.1423, 0.701, 0.7463], ["O", 0.0108, 0.9705, 0.5039], ["O", 0.5132, 0.1385, 0.6929], ["Zr", 0.7811, 0.8931, 0.8365], ["Al", 0.351, 0.1247, 0.5821], ["O", 0.9903, 0.5498, 0.5634], ["O", 0.9051, 0.9516, 0.7237], ["O", 0.1733, 0.0682, 0.7994], ["Al", 0.7258, 0.5682, 0.6046], ["O", 0.9795, 0.3287, 0.6154], ["O", 0.6583, 0.0772, 0.5547], ["O", 0.4097, 0.9035, 0.0016], ["O", 0.5639, 0.8226, 0.6494], ["O", 0.6476, 0.768, 0.5087], ["O", 0.7486, 0.7217, 0.8239], ["O", 0.2766, 0.0059, 0.5579], ["O", 0.6194, 0.1563, 0.4742], ["Al", 0.5141, 0.7994, 0.8513], ["Al", 0.5069, 0.0638, 0.7394], ["O", 0.8019, 0.3062, 0.4939], ["Al", 0.7073, 0.1698, 0.7758], ["Zr", 0.2771, 0.5811, 0.8928], ["O", 0.0086, 0.3377, 0.9499], ["O", 0.3569, 0.5737, 0.8368], ["Al", 0.5216, 0.9475, 0.6223], ["O", 0.29, 0.5028, 0.6356], ["Al", 0.2501, 0.105, 0.7476], ["Zr", 0.9806, 0.3771, 0.6911], ["O", 0.9921, 0.8696, 0.5765], ["O", 0.1653, 0.4002, 0.5724], ["O", 0.4361, 0.3424, 0.6894], ["Al", 0.9024, 0.8977, 0.5304], ["O", 0.0972, 0.6204, 0.9826], ["O", 0.2254, 0.9462, 0.9533], ["Al", 0.7393, 0.3423, 0.8521], ["O", 0.8344, 0.7735, 0.6636], ["O", 0.1472, 0.8412, 0.7664], ["Zr", 0.0478, 0.9638, 0.7744], ["O", 0.3986, 0.1913, 0.8554], ["O", 0.6154, 0.1237, 0.9898], ["O", 0.1356, 0.5035, 0.8685], ["O", 0.1494, 0.161, 0.9774], ["O", 0.774, 0.4249, 0.5872], ["Al", 0.6378, 0.6221, 0.52], ["O", 0.7761, 0.9069, 0.5711], ["O", 0.9623, 0.2048, 0.6829], ["O", 0.2157, 0.8409, 0.6134], ["O", 0.5533, 0.1554, 0.7805], ["O", 0.0508, 0.5118, 0.6514], ["Al", 0.8882, 0.9041, 0.9376], ["O", 0.1252, 0.133, 0.4596], ["O", 0.9226, 0.8558, 0.8014], ["O", 0.072, 0.2653, 0.8428], ["O", 0.3211, 0.709, 0.7611], ["O", 0.4958, 0.3705, 0.8072], ["O", 0.0308, 0.4274, 0.4919], ["O", 0.1608, 0.7255, 0.8629], ["Al", 0.0466, 0.4626, 0.6001], ["Al", 0.306, 0.3389, 0.7238], ["Zr", 0.5984, 0.4025, 0.6688], ["O", 0.3084, 0.8137, 0.5031], ["O", 0.5631, 0.8136, 0.949], ["O", 0.4446, 0.2604, 0.9449], ["O", 0.7718, 0.9388, 0.4949], ["Al", 0.7635, 0.0467, 0.5988], ["Al", 0.1899, 0.5284, 0.6729], ["O", 0.6611, 0.5757, 0.6541], ["Zr", 0.006, 0.0454, 0.6728], ["O", 0.5162, 0.4048, 0.617], ["O", 0.0384, 0.2172, 0.5409], ["Al", 0.8175, 0.6066, 0.857], ["O", 0.3864, 0.87, 0.8651], ["O", 0.6323, 0.4174, 0.7336], ["O", 0.6024, 0.5775, 0.5702], ["O", 0.8644, 0.3123, 0.8767], ["O", 0.7314, 0.1177, 0.7238], ["O", 0.7465, 0.9507, 0.9559], ["Al", 0.2068, 0.8056, 0.6647], ["O", 0.6329, 0.8748, 0.8751], ["O", 0.6834, 0.2579, 0.6495], ["O", 0.9816, 0.7062, 0.7378], ["O", 0.5466, 0.5366, 0.4927], ["O", 0.9878, 0.9961, 0.9572], ["Zr", 0.527, 0.4914, 0.8531], ["O", 0.7755, 0.5498, 0.5182], ["O", 0.3861, 0.4211, 0.5516], ["O", 0.5071, 0.8997, 0.5694], ["O", 0.4331, 0.1885, 0.5386], ["Al", 0.6202, 0.6851, 0.9242], ["Al", 0.7726, 0.4369, 0.759], ["Al", 0.5105, 0.2031, 0.8948], ["O", 0.5073, 0.9673, 0.4996], ["O", 0.713, 0.4938, 0.8517], ["Al", 0.6407, 0.6924, 0.7777], ["O", 0.3733, 0.0074, 0.7531], ["O", 0.1851, 0.6696, 0.6939], ["O", 0.3217, 0.2495, 0.6135], ["Al", 0.872, 0.705, 0.778], ["O", 0.8871, 0.7546, 0.5098], ["O", 0.2998, 0.7202, 0.9272], ["O", 0.8215, 0.4111, 0.6673]]}, "structure_after_r2scan": {"lattice_angstrom": [[11.592, 0.0, 0.0], [0.0, 11.592, 0.0], [0.0, 0.0, 32.401]], "sites_fractional": [["Ge", 0.0276, 0.0067, 0.4509], ["Ge", 0.2098, 0.2406, 0.4417], ["Ge", 0.0463, 0.522, 0.4514], ["Ge", 0.2406, 0.7398, 0.4555], ["Ge", 0.5312, 0.024, 0.4471], ["Ge", 0.7328, 0.2401, 0.4482], ["Ge", 0.4956, 0.4656, 0.4438], ["Ge", 0.7563, 0.787, 0.4663], ["Ge", 0.1213, 0.3884, 0.398], ["Sn", 0.3736, 0.1309, 0.4053], ["Ge", 0.1314, 0.8698, 0.4062], ["Sn", 0.3777, 0.6245, 0.4062], ["Ge", 0.6358, 0.3737, 0.3998], ["Sn", 0.8755, 0.1144, 0.4068], ["Ge", 0.6366, 0.8775, 0.4052], ["Sn", 0.8726, 0.6329, 0.4153], ["Ge", 0.9983, 0.2532, 0.3583], ["Ge", 0.2481, 0.9938, 0.3588], ["Ge", 0.001, 0.7525, 0.361], ["Ge", 0.2521, 0.5013, 0.3558], ["Ge", 0.5056, 0.2543, 0.3571], ["Ge", 0.7475, 0.9964, 0.3566], ["Ge", 0.5065, 0.7574, 0.3593], ["Ge", 0.756, 0.5049, 0.3592], ["Ge", 0.125, 0.125, 0.3145], ["Ge", 0.375, 0.375, 0.3145], ["Ge", 0.125, 0.625, 0.3145], ["Ge", 0.375, 0.875, 0.3145], ["Ge", 0.625, 0.125, 0.3145], ["Ge", 0.875, 0.375, 0.3145], ["Ge", 0.625, 0.625, 0.3145], ["Ge", 0.875, 0.875, 0.3145], ["Ge", 0.0041, 0.9959, 0.2713], ["Ge", 0.2459, 0.2541, 0.2713], ["Ge", 0.0041, 0.4959, 0.2713], ["Ge", 0.2459, 0.7541, 0.2713], ["Ge", 0.5041, 0.9959, 0.2713], ["Ge", 0.7459, 0.2541, 0.2713], ["Ge", 0.5041, 0.4959, 0.2713], ["Ge", 0.7459, 0.7541, 0.2713], ["Ge", 0.125, 0.375, 0.2251], ["Sn", 0.375, 0.125, 0.2251], ["Ge", 0.125, 0.875, 0.2251], ["Sn", 0.375, 0.625, 0.2251], ["Ge", 0.625, 0.375, 0.2251], ["Sn", 0.875, 0.125, 0.2251], ["Ge", 0.625, 0.875, 0.2251], ["Sn", 0.875, 0.625, 0.2251], ["Ge", 0.0041, 0.2541, 0.1789], ["Ge", 0.2459, 0.9959, 0.1789], ["Ge", 0.0041, 0.7541, 0.1789], ["Ge", 0.2459, 0.4959, 0.1789], ["Ge", 0.5041, 0.2541, 0.1789], ["Ge", 0.7459, 0.9959, 0.1789], ["Ge", 0.5041, 0.7541, 0.1789], ["Ge", 0.7459, 0.4959, 0.1789], ["Ge", 0.125, 0.125, 0.1356], ["Ge", 0.375, 0.375, 0.1356], ["Ge", 0.125, 0.625, 0.1356], ["Ge", 0.375, 0.875, 0.1356], ["Ge", 0.625, 0.125, 0.1356], ["Ge", 0.875, 0.375, 0.1356], ["Ge", 0.625, 0.625, 0.1356], ["Ge", 0.875, 0.875, 0.1356], ["Ge", 0.0033, 0.995, 0.0898], ["Ge", 0.2425, 0.259, 0.0922], ["Ge", 0.9967, 0.497, 0.0925], ["Ge", 0.2524, 0.7443, 0.092], ["Ge", 0.496, 0.0036, 0.0925], ["Ge", 0.7514, 0.2499, 0.0887], ["Ge", 0.5028, 0.4925, 0.089], ["Ge", 0.7427, 0.7617, 0.0957], ["Ge", 0.1178, 0.3763, 0.047], ["Sn", 0.3561, 0.1222, 0.0436], ["Ge", 0.1221, 0.8572, 0.0477], ["Sn", 0.3775, 0.6217, 0.0388], ["Ge", 0.618, 0.3638, 0.042], ["Sn", 0.8882, 0.1286, 0.0379], ["Ge", 0.6246, 0.8812, 0.051], ["Sn", 0.8531, 0.6231, 0.05], ["Ge", 0.0406, 0.2438, 0.9934], ["Ge", 0.2691, 0.9473, 0.0049], ["Ge", 0.0084, 0.7188, 0.0037], ["Ge", 0.209, 0.5158, 1.0], ["Ge", 0.5087, 0.2194, 0.9963], ["Ge", 0.7208, 0.0159, 0.0034], ["Ge", 0.5037, 0.779, 0.0009], ["Ge", 0.712, 0.514, 0.0004], ["O", 0.5463, 0.6789, 0.726], ["O", 0.2162, 0.2549, 0.9028], ["O", 0.4313, 0.3382, 0.4634], ["O", 0.9302, 0.6079, 0.8191], ["Zr", 0.4152, 0.8076, 0.738], ["O", 0.6436, 0.0132, 0.6324], ["O", 0.5876, 0.9226, 0.7274], ["O", 0.596, 0.2895, 0.8732], ["Zr", 0.655, 0.7223, 0.6812], ["Al", 0.3805, 0.9024, 0.5297], ["Al", 0.0981, 0.3289, 0.5232], ["O", 0.5482, 0.0533, 0.9098], ["Zr", 0.2381, 0.8313, 0.8937], ["O", 0.274, 0.1729, 0.698], ["Al", 0.7429, 0.9404, 0.7402], ["O", 0.2275, 0.2901, 0.4954], ["O", 0.1443, 0.5753, 0.7853], ["Al", 0.5803, 0.1771, 0.5266], ["O", 0.1456, 0.6264, 0.4722], ["Al", 0.298, 0.5582, 0.7845], ["Al", 0.9319, 0.7919, 0.6988], ["O", 0.5454, 0.5538, 0.7942], ["Al", 0.6357, 0.915, 0.5309], ["Zr", 0.1988, 0.1487, 0.8521], ["O", 0.7583, 0.5714, 0.7618], ["Al", 0.8605, 0.822, 0.6092], ["Al", 0.0743, 0.5953, 0.834], ["O", 0.8656, 0.897, 0.8832], ["O", 0.6052, 0.5782, 0.9682], ["O", 0.8351, 0.1641, 0.5928], ["O", 0.7377, 0.2877, 0.7948], ["Al", 0.5038, 0.4411, 0.7616], ["Al", 0.5215, 0.432, 0.5658], ["O", 0.0548, 0.8465, 0.6729], ["O", 0.1503, 0.0113, 0.8879], ["Al", 0.7498, 0.3902, 0.5307], ["Al", 0.8105, 0.2987, 0.6217], ["Al", 0.6097, 0.9264, 0.9211], ["O", 0.4141, 0.0506, 0.6224], ["Al", 0.3706, 0.3079, 0.5107], ["O", 0.5331, 0.7836, 0.7972], ["O", 0.749, 0.7803, 0.7443], ["Al", 0.8743, 0.6007, 0.9336], ["O", 0.3982, 0.4289, 0.896], ["Al", 0.2911, 0.3849, 0.5966], ["Al", 0.1288, 0.9267, 0.5841], ["O", 0.108, 0.0364, 0.7225], ["O", 0.9232, 0.5263, 0.8907], ["Al", 0.3854, 0.1809, 0.6607], ["O", 0.8642, 0.9677, 0.6333], ["O", 0.2507, 0.4504, 0.9522], ["O", 0.8062, 0.675, 0.5874], ["O", 0.0744, 0.0599, 0.6098], ["O", 0.9032, 0.3846, 0.7429], ["O", 0.5287, 0.6433, 0.8787], ["O", 0.7489, 0.0123, 0.7923], ["O", 0.9256, 0.7423, 0.9544], ["Al", 0.6482, 0.1122, 0.6732], ["O", 0.3555, 0.4526, 0.75], ["Al", 0.4317, 0.2136, 0.8028], ["Al", 0.3215, 0.3311, 0.9278], ["Zr", 0.0085, 0.3509, 0.8882], ["O", 0.7571, 0.6595, 0.905], ["Al", 0.1113, 0.0315, 0.9412], ["Al", 0.8803, 0.6245, 0.5415], ["O", 0.3261, 0.8289, 0.6885], ["O", 0.8329, 0.4964, 0.9686], ["O", 0.1659, 0.3904, 0.7054], ["Al", 0.9903, 0.1777, 0.5869], ["O", 0.6056, 0.3279, 0.5367], ["O", 0.3088, 0.222, 0.7705], ["Al", 0.1355, 0.6832, 0.7447], ["O", 0.006, 0.9591, 0.501], ["O", 0.5054, 0.1183, 0.6902], ["Zr", 0.7747, 0.8757, 0.8349], ["Al", 0.3445, 0.1124, 0.5792], ["O", 0.9802, 0.5366, 0.5617], ["O", 0.8971, 0.9352, 0.7214], ["O", 0.1677, 0.0524, 0.7974], ["Al", 0.7171, 0.5578, 0.6027], ["O", 0.97, 0.3147, 0.6135], ["O", 0.6516, 0.0662, 0.5514], ["O", 0.4112, 0.8987, 0.9959], ["O", 0.556, 0.807, 0.6459], ["O", 0.641, 0.7585, 0.5055], ["O", 0.741, 0.7045, 0.8217], ["O", 0.2706, 0.9934, 0.5551], ["O", 0.612, 0.1503, 0.4716], ["Al", 0.5067, 0.78, 0.8499], ["Al", 0.5002, 0.0442, 0.7367], ["O", 0.7947, 0.2971, 0.4927], ["Al", 0.6986, 0.1514, 0.7738], ["Zr", 0.2687, 0.5585, 0.8916], ["O", 0.0041, 0.3158, 0.9485], ["O", 0.3487, 0.553, 0.8353], ["Al", 0.5146, 0.9325, 0.619], ["O", 0.2785, 0.4883, 0.6333], ["Al", 0.2439, 0.0886, 0.7452], ["Zr", 0.9714, 0.3597, 0.6895], ["O", 0.9859, 0.8567, 0.5738], ["O", 0.1549, 0.3871, 0.5705], ["O", 0.431, 0.3244, 0.6875], ["Al", 0.8969, 0.8857, 0.5273], ["O", 0.0972, 0.6092, 0.981], ["O", 0.2176, 0.9248, 0.9536], ["Al", 0.7308, 0.3228, 0.8503], ["O", 0.8266, 0.7606, 0.6611], ["O", 0.14, 0.825, 0.7632], ["Zr", 0.0419, 0.9478, 0.7725], ["O", 0.3922, 0.1701, 0.853], ["O", 0.6223, 0.1225, 0.9859], ["O", 0.1279, 0.4807, 0.8661], ["O", 0.1443, 0.1406, 0.9775], ["O", 0.7654, 0.4135, 0.5857], ["Al", 0.6297, 0.6132, 0.5181], ["O", 0.7704, 0.8957, 0.5676], ["O", 0.9538, 0.1878, 0.6803], ["O", 0.2071, 0.8282, 0.6116], ["O", 0.5453, 0.136, 0.7779], ["O", 0.04, 0.4961, 0.6502], ["Al", 0.8813, 0.8883, 0.9359], ["O", 0.1209, 0.1254, 0.4556], ["O", 0.9152, 0.8393, 0.7991], ["O", 0.0657, 0.2422, 0.8436], ["O", 0.3112, 0.6884, 0.759], ["O", 0.4878, 0.3515, 0.8053], ["O", 0.0248, 0.4175, 0.4888], ["O", 0.1519, 0.704, 0.8629], ["Al", 0.0365, 0.4496, 0.5985], ["Al", 0.2996, 0.3209, 0.7213], ["Zr", 0.5974, 0.3882, 0.6674], ["O", 0.3037, 0.8063, 0.4988], ["O", 0.5607, 0.7947, 0.9478], ["O", 0.4433, 0.2458, 0.9441], ["O", 0.7672, 0.9272, 0.4912], ["Al", 0.7558, 0.0339, 0.5955], ["Al", 0.1803, 0.5117, 0.6714], ["O", 0.6569, 0.5632, 0.6526], ["Zr", 0.9985, 0.0288, 0.6705], ["O", 0.5136, 0.3941, 0.6162], ["O", 0.0289, 0.2068, 0.538], ["Al", 0.8094, 0.5888, 0.8553], ["O", 0.3773, 0.8479, 0.8638], ["O", 0.6248, 0.3998, 0.7323], ["O", 0.594, 0.567, 0.5682], ["O", 0.8559, 0.2927, 0.875], ["O", 0.722, 0.1003, 0.7217], ["O", 0.74, 0.9371, 0.9539], ["Al", 0.1986, 0.7894, 0.6628], ["O", 0.6251, 0.8584, 0.8728], ["O", 0.6752, 0.24, 0.6465], ["O", 0.9736, 0.689, 0.7359], ["O", 0.5372, 0.5326, 0.4898], ["O", 0.9796, 0.9799, 0.9564], ["Zr", 0.5194, 0.4721, 0.8514], ["O", 0.7667, 0.5395, 0.5162], ["O", 0.3783, 0.4097, 0.5505], ["O", 0.5019, 0.8866, 0.5657], ["O", 0.4257, 0.1779, 0.5355], ["Al", 0.614, 0.6646, 0.9234], ["Al", 0.7645, 0.4195, 0.7577], ["Al", 0.5022, 0.1832, 0.8935], ["O", 0.5016, 0.9584, 0.4961], ["O", 0.7058, 0.4747, 0.8498], ["Al", 0.6322, 0.6738, 0.7759], ["O", 0.3662, 0.9886, 0.7503], ["O", 0.175, 0.6532, 0.6918], ["O", 0.315, 0.2362, 0.6109], ["Al", 0.8639, 0.6878, 0.7762], ["O", 0.8817, 0.7423, 0.5071], ["O", 0.2959, 0.6973, 0.9257], ["O", 0.8096, 0.3916, 0.6662]]}, "definitions": "The barrier for holes is the channel's valence edge less the insulator's, and that for electrons is the insulator's conduction edge less the channel's. By our own rule, the glass's valence edge passes over one filled level for every 20 anions, which in oxides usually puts it 0.2 to 0.7 eV under the highest, and with nitrogen can put it further. Its conduction edge passes over up to as many empty levels that are spread over fewer than ten atoms.", "notes_on_the_results": {"caveats": ["The channel has next to no gap in this calculation, and any that the real one has would lower the barrier for electrons."]}, "run_times": ["r²SCAN and HSE06 on the channel's crystal in our DFT code (8 atoms): 55 s on 16 vCPUs (Intel Xeon).", "melt, quench and vibrations of the glass with PET-MAD, 6 runs (117 atoms): 1,742 to 2,036 s each on 4 vCPUs (AMD EPYC).", "r²SCAN relaxation of the glass in our DFT code, 6 runs (117 atoms): 76 to 155 s each on 16 vCPUs (AMD EPYC).", "levels of the glass in our DFT code, once with HSE06 and twice with dielectric-dependent PBE0, 6 runs (117 atoms): 183 to 351 s each on 16 vCPUs (AMD EPYC, Intel Xeon).", "melt and quench of the insulator on the channel with PET-MAD, 10 runs (260 atoms): 1,237 to 2,279 s each on 16 vCPUs (AMD EPYC).", "r²SCAN relaxation of the stack in our DFT code, 10 runs (260 atoms): 225 to 798 s each on 16 vCPUs (AMD EPYC, Intel Xeon)."]}